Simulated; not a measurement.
{"formula": "PbO", "space_group": "Pbcm", "property": "point defect", "of": {"defect": "interstitial Pb"}, "method": {"name": "r²SCAN+rVV10 supercell at one k-point, searched from several starting structures in PBEsol, corrected for its size, and set against HSE06's band edges", "program": "VASP 6.6.1, with our DFT code for the band edges and the permittivity, and pydefect 0.10.1 for the correction", "known_error": "This sort of defect wasn't checked systematically, but donors' levels deeper than 0.1 eV were 0.4 eV from measured ones on average, and anion vacancies' 0.6 eV; formation energies were 0.5 eV off for Schottky and Frenkel pairs, nearly all in halides, and a like calculation of neutral oxygen vacancies was 0.8 eV off."}, "notes": ["Charges from +4 to 0 were calculated, in a supercell of 64 atoms whose images lie 11.1 Å apart. There, at one mean-value k-point, away from Γ, VASP relaxed 15 defect structures with PBEsol, and then, with r²SCAN+rVV10, the best at each charge that the defect held. A relaxation stops, often at its first step in the second functional, once it is predicted to gain under 4 meV more in the first or 8 meV in the second, and that gain is counted. One that runs out of steps may have up to 50 meV left. The size correction (after Kumagai and Oba) uses a static permittivity of 9 to over 200 by axis.", "The remaining notes are on the crystal's structure and ground state.", "The gap in r²SCAN+rVV10 is typically 20 to 30% too narrow, by our tests.", "With spin–orbit coupling a gap in r²SCAN+rVV10 is usually too narrow, so it needn't be nearer the real one than the gap without."], "caution": "Some of these results are doubtful; see the notes after them.", "values": {"host_band_gap_eV": 2.96, "stable_charges": [4, 3, 2, 1, 0], "further_charges_may_be_stable": true, "transition_levels": [{"charges": "+4/+3", "above_valence_band_eV": 0.48, "below_conduction_band_eV": 2.48}, {"charges": "+3/+2", "above_valence_band_eV": 0.61, "below_conduction_band_eV": 2.35}, {"charges": "+2/+1", "above_valence_band_eV": 2.05, "below_conduction_band_eV": 0.91}, {"charges": "+1/0", "above_valence_band_eV": 2.13, "below_conduction_band_eV": 0.82}], "formation_energy_with_fermi_level_at_valence_band_top_eV": {"+4": -1.41, "+3": -0.94, "+2": -0.33, "+1": 1.72, "0": 3.85}, "formation_energy_with_fermi_level_in_mid_gap_eV": 2.63, "growth_for_these_energies": {"favours_the_defect": "most", "chemical_potentials_from_elements_at_0_K_eV": {"Pb": 0.0}, "in_equilibrium_with": ["elemental Pb"]}, "opposite_growth": {"chemical_potentials_from_elements_at_0_K_eV": {"Pb": -1.43}, "in_equilibrium_with": ["O₂ gas at 1000 K and 1 bar"], "adds_to_formation_energy_eV": 1.43}, "unpaired_electrons": {"+4": 0, "+3": 1, "+2": 0, "+1": 1, "0": 0}, "capture_of_a_carrier": {"charge_before": 1, "captures": "hole", "zero_phonon_line_eV": 2.05, "relaxation_energy_eV": 0.5, "mean_phonon_energy_meV": null, "huang_rhys_factor": null, "classical_barrier_to_nonradiative_capture_eV": null, "emission_peak_if_radiative_eV": 1.55, "emission_width_at_300_K_eV": 0.4}}, "structure": {"cell": {"a": 5.93, "b": 5.509, "c": 4.706}, "sites": [["Pb", "4d", 0.2298, 0.0109, 0.25], ["O", "4d", 0.1329, 0.407, 0.25]], "relaxed_in": "r²SCAN+rVV10", "starting_structure": "a measured one from the Crystallography Open Database"}, "ground_state": {"method": "r²SCAN+rVV10", "program": "our DFT code", "energy_above_hull_meV_per_atom": 0, "magnetic_order": "none"}, "notes_on_the_results": {"notes": ["Aligned by the mean electrostatic potential, HSE06's valence-band top lies 0.39 eV below r²SCAN+rVV10's, and its conduction-band bottom 0.15 eV above r²SCAN+rVV10's, whose gap is 2.42 eV with the supercell's settings. These values leave out spin–orbit coupling, which narrows the ground state's gap by 0.12 eV. Unless it is said below, a deep level stays put while those edges move, so its depth changes by that edge's shift.", "At a charge of +2, it has 1 O at 2.34 Å, and one Pb atom has moved 0.8 Å away from it. At a charge of +1, with one unpaired electron and 50% of the atoms' spin on three Pb, it has 4 O at 2.33 to 2.37 Å, and 2 Pb atoms have moved 1.1 to 1.2 Å away from it. At a charge of +3, with one unpaired electron, it has 2 O at 2.23 to 2.31 Å, and one Pb atom has moved 0.9 Å away from it. At a charge of +4, it has 2 O at 2.19 to 2.26 Å, and 2 Pb atoms have moved 0.7 to 0.9 Å away from it. At a charge of 0, it has 4 O at 2.38 to 2.49 Å, and 2 Pb atoms have moved 1.2 Å away from it.", "At a charge of +1 the defect can capture a hole from the valence-band top, which frees 2.05 eV. The atoms then rearrange, by 41.6 amu^½ Å in mass-weighted distance, and give 0.50 eV to phonons, so the emission peaks at 1.55 eV. Of that relaxation, 0.23 eV is the correction for the cell's size, mostly for the ions' polarisation beyond it. The motion and its forces are only those within the cell. An atom moves by 1.5 Å or more, so that distance is too long if a like site lies nearer. By the forces that set off that motion, the phonons' mean energy is 31 meV, and so the Huang–Rhys factor is 16. That makes the band 0.29 eV wide at half its height in the cold, and 0.40 eV at 300 K. The two states' parabolas cross 1.2 eV up, which is the classical barrier to capture without light. Any error in HSE06's gap passes into these energies. One pair of parabolas doesn't describe so long a move, so the phonons' energy, the Huang–Rhys factor and the barrier can't be trusted. The hole is taken from its band's edge, though by this method it first traps itself in this crystal, by perhaps 0.28 eV, which would lower the zero-phonon line by as much. In our tests in GaN, this method's emission peaks were 0.15 to 0.9 eV too low.", "No run was made at a negative charge, since the search stops where PBEsol shows no level of the defect's own for more electrons, so such a state isn't ruled out.", "O₂ is taken as no richer than at 1000 K and 1 bar, and all else is at 0 K. With the Fermi level less than 0.35 eV above the valence-band top its energy is below zero, so it would form until it had pushed the Fermi level back.", "The size correction reaches 1.5 eV, so the energy at a charge of +4 is less sure. The charges +3 and +1 are stable by 0.07 eV at most, which is within this method's error, so they may not all be stable. Each charge's spin was chosen in PBEsol, at a k-point that splits degenerate levels, so a higher one may be the true one. Only the nearest neighbours are listed, so longer bonds may be left out. In such a compound of Pb, HSE06's gap may be too wide as well as too narrow, and the levels' depths err with it. The edges' error also passes into the formation energies of charged states, and of those with a shallow or localised carrier."]}, "run_times": {"this_property": ["Our DFT code, r²SCAN single point, 2 runs (8 atoms): 4 s (240 k-points) and 5 s (72 k-points) on 4 vCPUs (AMD EPYC 9R45).", "Our DFT code, r²SCAN single point with band energies, 5 runs (8 atoms): from 4 s (72 k-points, bands at 15 k-points) to 12 s (72 k-points, bands at 49 k-points) on 4 vCPUs, summing to 36 s.", "Our DFT code, HSE06 single point with band energies (8 atoms, 64 k-points, bands at 5 k-points): 53 s on 16 vCPUs (AMD EPYC).", "Our DFT code, r²SCAN DFPT Γ-point phonons, permittivity and Born charges with their ground state (8 atoms, 96 k-points, further k-points of its own for the field's response): 20 s on 16 vCPUs (AMD EPYC).", "Our DFT code, r²SCAN DFPT Γ-point phonons with their ground state (8 atoms, 384 k-points): 33 s on 16 vCPUs (AMD EPYC).", "pydefect, finite-size charge corrections, 19 runs: 2 to 4 s each on 4 vCPUs (AMD EPYC), summing to 64 s.", "Its runs, timed or not, include those on the perfect crystal, and any on an element, but not those behind its hull of competing phases."]}}